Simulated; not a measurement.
{"formula": "BaY2Si2O7F2", "space_group": "P-1", "property": "point defect", "of": {"defect": "Zr on Y's site", "site": ["Y", "2i", 0.1729, 0.2017, 0.624]}, "method": {"name": "r²SCAN supercell at one k-point, searched from several starting structures in PBEsol, corrected for its size, and set against HSE06's band edges", "program": "VASP 6.6.1, with our DFT code for the band edges and the permittivity, and pydefect 0.10.1 for the correction"}, "notes": ["Where Zr has a partly filled d or f shell, its levels are less sure, since r²SCAN misplaces such a shell.", "Each charge's spin was chosen at a k-point that splits degenerate levels, and in PBEsol unless another came close there, so a higher one may be the true one. Only the nearest neighbours are listed, so longer bonds may be left out. HSE06 often makes so wide a gap too narrow, by a few tenths of an eV or, in the widest, by over 2 eV, so levels may lie further from one edge or both than is given, and one just inside the true gap may be missed. The edges' error also passes into the formation energies of charged states, and of those with a shallow or localised carrier.", "The remaining notes are on the crystal's structure and ground state.", "The gap in r²SCAN is typically 20 to 30% too narrow, by our tests."], "values": {"host_band_gap_eV": 6.93, "stable_charges": [1, 0, -1], "transition_levels": [{"charges": "+1/0", "above_valence_band_eV": 5.12, "below_conduction_band_eV": 1.81}, {"charges": "0/-1", "above_valence_band_eV": 6.14, "below_conduction_band_eV": 0.79}], "formation_energy_with_fermi_level_at_valence_band_top_eV": {"+1": -3.52, "0": 1.6, "-1": 7.75}, "formation_energy_with_fermi_level_in_mid_gap_eV": -0.05, "growth_for_these_energies": {"favours_the_defect": "most", "chemical_potentials_from_elements_at_0_K_eV": {"Zr": -1.94, "Y": -3.1}, "in_equilibrium_with": ["solid BaF₂ from the Materials Project", "solid ZrSi from the Materials Project", "solid ZrSiO₄ from the Materials Project"]}, "unpaired_electrons": {"+1": 0, "0": 1, "-1": 2}, "capture_of_a_carrier": {"charge_before": 0, "captures": "hole", "zero_phonon_line_eV": 5.12, "relaxation_energy_eV": 1.23, "mean_phonon_energy_meV": 73, "huang_rhys_factor": 16.7, "classical_barrier_to_nonradiative_capture_eV": 3.1, "emission_peak_if_radiative_eV": 3.89, "emission_width_at_300_K_eV": 0.75}}, "structure": {"cell": {"a": 5.168, "b": 6.842, "c": 11.744, "alpha": 92.96, "beta": 102.14, "gamma": 111.48}, "sites": [["Ba", "2i", 0.094, 0.3803, 0.2497], ["Y", "2i", 0.1729, 0.2017, 0.624], ["Y", "2i", 0.3166, 0.1948, 0.9559], ["Si", "2i", 0.2722, 0.9321, 0.218], ["Si", "2i", 0.372, 0.7516, 0.5656], ["O", "2i", 0.0215, 0.2737, 0.7909], ["O", "2i", 0.1272, 0.8534, 0.5558], ["O", "2i", 0.1722, 0.0587, 0.1168], ["O", "2i", 0.2942, 0.554, 0.6399], ["O", "2i", 0.3171, 0.0689, 0.3476], ["O", "2i", 0.4253, 0.7027, 0.4395], ["O", "2i", 0.448, 0.1183, 0.7846], ["F", "2i", 0.2862, 0.8261, 0.9457], ["F", "2i", 0.346, 0.4817, 0.0705]], "relaxed_in": "r²SCAN", "starting_structure": "a measured one from the Crystallography Open Database"}, "ground_state": {"method": "r²SCAN", "program": "our DFT code", "energy_above_hull_meV_per_atom": 0, "magnetic_order": "none"}, "notes_on_the_results": {"notes": ["Charges from +1 to −1 were calculated, in a supercell of 84 atoms whose images lie 10.0 Å apart. There, at one mean-value k-point, away from Γ, VASP relaxed 13 defect structures with PBEsol, and then, with r²SCAN, the best at each charge that the defect held. A relaxation stops, often at its first step in the second functional, once it is predicted to gain under 4 meV more in the first or 8 meV in the second, and that gain is counted. One that runs out of steps may have up to 50 meV left. The size correction (after Kumagai and Oba) uses a static permittivity of 9.1 to 10.8 by axis. Of two sites it is on the one that is lowest at a charge of +1, by 0.24 eV in PBEsol. Its other charges were started only there, and on another site its levels may differ.", "Aligned by the mean electrostatic potential, HSE06's valence-band top lies 0.81 eV below r²SCAN's, and its conduction-band bottom 0.28 eV above r²SCAN's, whose gap is 5.84 eV with the supercell's settings. Unless it is said below, a deep level stays put while those edges move, so its depth changes by that edge's shift.", "At a charge of +1, it has 7 O at 2.06 to 2.64 Å, where Y had 7 O at 2.24 to 2.63 Å. At a charge of 0, with one unpaired electron and 86% of the atoms' spin on one Zr, it has 7 O at 2.11 to 2.71 Å, where Y had 7 O at 2.24 to 2.63 Å. At a charge of −1, with two unpaired electrons and 85% of the atoms' spin on one Zr, it has 7 O at 2.25 to 2.65 Å, where Y had 7 O at 2.24 to 2.63 Å.", "At a charge of 0 the defect can capture a hole from the valence-band top, which frees 5.12 eV. The atoms then move, by 3.0 amu^½ Å in mass-weighted distance, and give 1.23 eV to phonons, so the emission peaks at 3.89 eV. Of that relaxation, 0.44 eV is the correction for the cell's size, mostly for the ions' polarisation beyond it. The motion and its forces are only those within the cell. By the forces that set off that motion, the phonons' mean energy is 73 meV, and so the Huang–Rhys factor is 17. That makes the band 0.71 eV wide at half its height in the cold, and 0.75 eV at 300 K. The two states' parabolas cross 3.1 eV up, which is the classical barrier to capture without light. Any error in HSE06's gap passes into these energies. Stiff modes rule the phonons' mean energy, so the Huang–Rhys factor is a lower bound. The hole is taken from its band's edge, though by this method it first traps itself in this crystal, by 0.94 eV, which would lower the zero-phonon line by as much. In our tests in GaN, this method's emission peaks were 0.15 to 0.9 eV too low.", "F₂ and O₂ are taken as no richer than at 1000 K and 1 bar, and all else is at 0 K. With the Fermi level less than 3.52 eV above the valence-band top its energy is below zero, so it would form until it had pushed the Fermi level back."], "on_the_method": {"known_error": "Twenty donors' levels were 0.15 eV from measured ones on average, but the seven deeper than 0.1 eV were 0.4 off and the worst 1.4; formation energies were 0.5 eV off for Schottky and Frenkel pairs, nearly all in halides, and a like calculation of neutral oxygen vacancies was 0.8 eV off."}}, "run_times": {"this_property": ["Our DFT code, r²SCAN single point (28 atoms, 30 k-points): 21 s on 4 vCPUs (Intel Xeon Platinum 8488C).", "Our DFT code, HSE06 single point with band energies (28 atoms, 18 k-points, bands at 1 k-point): 2.9 min on 16 vCPUs (AMD EPYC).", "Our DFT code, r²SCAN single point with band energies (28 atoms, 72 k-points, bands at 4 k-points): 14 s on 16 vCPUs (AMD EPYC).", "Our DFT code, r²SCAN DFPT Γ-point phonons, permittivity and Born charges with their ground state (28 atoms, 30 k-points, further k-points of its own for the field's response): 90 s on 16 vCPUs (AMD EPYC).", "pydefect, finite-size charge corrections, 14 runs: 2 to 3 s each on 4 vCPUs, summing to 30 s.", "Its runs, timed or not, include those on the perfect crystal, and any on an element, but not those behind its hull of competing phases."]}}